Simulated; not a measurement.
{"formula": "K5La4Si4O16F", "space_group": "I-4", "property": "phonon spectrum", "method": {"name": "harmonic phonons by finite displacements in r²SCAN", "program": "The DFT code for the forces and phonopy 4.13 for the interpolation, with our own scripts for the force constants and sums", "known_error": "In our tests of r²SCAN on insulators without moments, the highest optical frequency at Γ, without any longitudinal shift, was typically 1.3% from the measured one (91 crystals) and the entropy at 298 K 1.2% (62), with nine in ten within about 6 and 4%, but one soft polar mode was 30% too low."}, "notes": ["The force constants are from frozen waves at 4 distinct wavevectors, on a superlattice that is at least 11 Å across.", "The LO–TO splitting is from Born charges and ε∞ found by perturbation theory with r²SCAN.", "The optical frequencies at Γ are without the shift of the longitudinal modes.", "The sums over the modes are given whether or not the crystal survives to each temperature, and leave out anharmonicity and thermal expansion.", "An instability between the calculated wavevectors could be missed, as could a weak one to a uniform strain.", "The Debye temperature is that of a Debye spectrum with the same mean frequency, and can lie far from the usual one, which rests on the sound waves.", "The dispersion's lines are in the reciprocal axes of the conventional cell, and run from Γ up to the wave that doubles the primitive cell. A point with * is interpolated, which is least sure for the lowest branches, and can make a real mode imaginary. At ζ = 0 the longitudinal modes have their shift for that direction.", "Wavevectors q are in the reciprocal axes of the conventional cell. After ≡ comes the shortest equivalent one.", "The remaining notes are on the crystal's structure and ground state.", "The gap in r²SCAN is typically 20 to 30% too narrow, by our tests."], "structure": {"cell": {"a": 12.515, "c": 5.537}, "sites": [["K", "2a", 0, 0, 0], ["K", "8g", 0.0928, 0.3971, 0.4996], ["La", "8g", 0.1179, 0.8147, 0.5141], ["Si", "8g", 0.1035, 0.2456, 0.0078], ["O", "8g", 0.0364, 0.2062, 0.245], ["O", "8g", 0.0494, 0.199, 0.7608], ["O", "8g", 0.1149, 0.3758, 0.9963], ["O", "8g", 0.1995, 0.7752, 0.9549], ["F", "2b", 0, 0, 0.5]], "relaxed_in": "r²SCAN", "starting_structure": "a calculated one from the Materials Project"}, "values": {"has_imaginary_modes": false, "highest_frequency_cm-1": 986, "optical_frequencies_at_gamma_cm-1": [80, 87, 87, 95, 107, 113, 113, 115, 116, 123, 123, 131, 135, 138, 138, 138, 148, 150, 151, 151, 157, 159, 161, 161, 170, 174, 179, 179, 187, 188, 188, 190, 203, 203, 204, 208, 212, 212, 213, 216, 226, 226, 229, 230, 234, 238, 238, 240, 259, 259, 277, 348, 356, 360, 360, 387, 393, 426, 426, 483, 488, 493, 493, 501, 507, 512, 512, 530, 531, 531, 546, 838, 839, 839, 840, 876, 876, 876, 879, 896, 897, 901, 901, 928, 928, 928, 939], "highest_longitudinal_frequency_at_gamma_cm-1": 982, "frequencies_at_zone_boundary_cm-1": {"q = (1/2, 1/2, 0)": [45, 55, 64, 66, 83, 87, 92, 96, 99, 114, 114, 115, 124, 129, 130, 132, 134, 136, 139, 144, 146, 150, 152, 153, 158, 161, 169, 171, 175, 176, 179, 183, 184, 194, 199, 204, 205, 210, 211, 214, 215, 218, 219, 225, 227, 233, 234, 234, 239, 242, 251, 258, 300, 300, 350, 351, 360, 363, 385, 393, 423, 426, 485, 487, 497, 500, 503, 504, 516, 518, 531, 535, 544, 546, 838, 840, 840, 841, 874, 878, 879, 880, 893, 897, 902, 906, 930, 933, 951, 964], "q = (0, 0, 1) ≡ (1, 0, 0)": [58, 64, 64, 64, 66, 84, 84, 92, 114, 114, 115, 128, 128, 128, 134, 135, 135, 141, 143, 144, 144, 146, 148, 153, 153, 165, 165, 165, 167, 173, 182, 182, 185, 185, 188, 198, 208, 210, 212, 212, 217, 221, 224, 224, 228, 229, 232, 232, 232, 245, 268, 281, 291, 291, 352, 352, 354, 365, 390, 390, 410, 430, 487, 487, 492, 500, 504, 504, 508, 516, 534, 543, 547, 547, 839, 839, 840, 840, 870, 878, 878, 881, 894, 894, 895, 903, 938, 938, 946, 968], "q = (1/2, 0, 1/2)": [71, 80, 83, 88, 96, 98, 103, 109, 114, 116, 120, 123, 129, 130, 133, 135, 136, 139, 141, 145, 148, 153, 156, 158, 162, 163, 174, 176, 178, 181, 183, 188, 189, 191, 196, 203, 207, 210, 212, 216, 218, 222, 224, 231, 232, 234, 237, 241, 243, 260, 265, 270, 272, 273, 360, 364, 371, 375, 393, 402, 403, 411, 486, 486, 488, 494, 506, 511, 516, 520, 524, 531, 534, 543, 832, 834, 834, 837, 883, 887, 890, 894, 896, 897, 900, 901, 914, 940, 943, 982]}, "dispersion_cm-1": {"(ζ, 0, 0)": {"ζ = 0": [0, 0, 0, 80, 87, 87, 95, 107, 113, 113, 115, 116, 123, 124, 131, 135, 137, 138, 139, 148, 150, 151, 152, 157, 159, 161, 162, 170, 174, 179, 179, 187, 188, 190, 199, 203, 203, 208, 212, 212, 213, 216, 218, 226, 229, 230, 234, 238, 238, 240, 255, 259, 277, 319, 348, 356, 360, 360, 387, 393, 426, 426, 483, 488, 493, 501, 504, 507, 512, 529, 530, 531, 539, 546, 839, 839, 840, 841, 876, 876, 879, 881, 896, 897, 901, 918, 928, 928, 939, 971], "ζ = 1/2*": [35, 37, 73, 75, 77, 80, 87, 96, 108, 113, 115, 119, 123, 128, 132, 133, 133, 138, 140, 145, 146, 152, 152, 154, 157, 164, 167, 169, 172, 178, 181, 183, 185, 191, 196, 199, 205, 210, 213, 214, 215, 217, 219, 226, 226, 232, 235, 236, 237, 242, 253, 267, 286, 309, 349, 353, 358, 364, 387, 391, 420, 428, 485, 487, 493, 500, 504, 506, 512, 519, 532, 538, 544, 547, 839, 839, 840, 841, 873, 877, 878, 881, 895, 895, 899, 908, 930, 939, 942, 969], "ζ = 1": [58, 64, 64, 64, 66, 84, 84, 92, 114, 114, 115, 128, 128, 128, 134, 135, 135, 141, 143, 144, 144, 146, 148, 153, 153, 165, 165, 165, 167, 173, 182, 182, 185, 185, 188, 198, 208, 210, 212, 212, 217, 221, 224, 224, 228, 229, 232, 232, 232, 245, 268, 281, 291, 291, 352, 352, 354, 365, 390, 390, 410, 430, 487, 487, 492, 500, 504, 504, 508, 516, 534, 543, 547, 547, 839, 839, 840, 840, 870, 878, 878, 881, 894, 894, 895, 903, 938, 938, 946, 968]}, "(ζ, ζ, 0)": {"ζ = 0": [0, 0, 0, 80, 87, 87, 95, 107, 113, 113, 115, 116, 123, 124, 131, 135, 137, 138, 139, 148, 150, 151, 152, 157, 159, 161, 162, 170, 174, 179, 179, 187, 188, 190, 199, 203, 203, 208, 212, 212, 213, 216, 218, 226, 229, 230, 234, 238, 238, 240, 255, 259, 277, 319, 348, 356, 360, 360, 387, 393, 426, 426, 483, 488, 493, 501, 504, 507, 512, 529, 530, 531, 539, 546, 839, 839, 840, 841, 876, 876, 879, 881, 896, 897, 901, 918, 928, 928, 939, 971], "ζ = 1/4*": [27, 31, 53, 77, 82, 85, 87, 96, 110, 115, 117, 119, 123, 126, 131, 133, 134, 136, 140, 144, 148, 152, 153, 157, 158, 163, 167, 170, 172, 178, 179, 182, 185, 193, 195, 203, 207, 210, 212, 213, 213, 216, 219, 227, 228, 231, 234, 237, 238, 241, 255, 257, 285, 313, 349, 353, 360, 362, 386, 393, 425, 426, 484, 488, 495, 501, 504, 505, 513, 523, 531, 534, 542, 546, 838, 840, 840, 841, 875, 877, 879, 881, 895, 897, 902, 911, 928, 933, 944, 968], "ζ = 1/2": [45, 55, 64, 66, 83, 87, 92, 96, 99, 114, 114, 115, 124, 129, 130, 132, 134, 136, 139, 144, 146, 150, 152, 153, 158, 161, 169, 171, 175, 176, 179, 183, 184, 194, 199, 204, 205, 210, 211, 214, 215, 218, 219, 225, 227, 233, 234, 234, 239, 242, 251, 258, 300, 300, 350, 351, 360, 363, 385, 393, 423, 426, 485, 487, 497, 500, 503, 504, 516, 518, 531, 535, 544, 546, 838, 840, 840, 841, 874, 878, 879, 880, 893, 897, 902, 906, 930, 933, 951, 964]}, "(0, 0, ζ)": {"ζ = 0": [0, 0, 0, 80, 87, 87, 96, 107, 113, 113, 115, 121, 123, 123, 131, 137, 138, 138, 148, 149, 150, 151, 151, 157, 161, 161, 166, 170, 179, 179, 187, 188, 188, 188, 194, 203, 203, 203, 209, 212, 212, 213, 216, 226, 226, 230, 234, 238, 238, 238, 259, 259, 274, 321, 348, 356, 360, 360, 387, 393, 426, 426, 486, 488, 493, 493, 507, 512, 512, 513, 530, 531, 531, 547, 839, 839, 839, 840, 876, 876, 876, 891, 897, 901, 901, 928, 928, 928, 938, 982], "ζ = 1/2*": [72, 79, 79, 95, 95, 95, 101, 106, 116, 116, 119, 127, 128, 128, 135, 135, 137, 140, 144, 147, 147, 151, 155, 159, 159, 161, 176, 178, 180, 180, 183, 189, 189, 191, 200, 200, 206, 207, 209, 221, 221, 221, 225, 225, 232, 232, 240, 241, 241, 262, 267, 271, 271, 273, 359, 366, 366, 378, 394, 402, 402, 411, 486, 486, 487, 493, 508, 514, 514, 516, 529, 531, 531, 543, 832, 834, 834, 837, 882, 887, 887, 896, 896, 897, 899, 903, 917, 940, 940, 984], "ζ = 1": [58, 64, 64, 64, 66, 84, 84, 92, 114, 114, 115, 128, 128, 128, 134, 135, 135, 141, 143, 144, 144, 146, 148, 153, 153, 165, 165, 165, 167, 173, 182, 182, 185, 185, 188, 198, 208, 210, 212, 212, 217, 221, 224, 224, 228, 229, 232, 232, 232, 245, 268, 281, 291, 291, 352, 352, 354, 365, 390, 390, 410, 430, 487, 487, 492, 500, 504, 504, 508, 516, 534, 543, 547, 547, 839, 839, 840, 840, 870, 878, 878, 881, 894, 894, 895, 903, 938, 938, 946, 968]}}, "density_of_states": {"bin_width_cm-1": 50, "percent_of_modes": [1, 7, 16, 16, 16, 4, 0, 6, 2, 4, 9, 0, 0, 0, 0, 0, 4, 7, 6, 1]}, "mean_frequency_cm-1": 363, "mean_frequency_by_element_cm-1": {"K": 152, "La": 135, "Si": 588, "O": 440, "F": 207}, "debye_temperature_of_the_mean_frequency_K": 697, "widest_gap_cm-1": 285, "branch_groups": [{"branches": 54, "range_cm-1": [0, 321], "kinetic_energy_percent": {"O": 38, "K": 28, "La": 22}}, {"branches": 8, "range_cm-1": [348, 430], "kinetic_energy_percent": {"O": 96}}, {"branches": 12, "range_cm-1": [483, 547], "kinetic_energy_percent": {"O": 76, "Si": 23}}, {"branches": 4, "range_cm-1": [832, 841], "kinetic_energy_percent": {"O": 98}}, {"branches": 11, "range_cm-1": [870, 951], "kinetic_energy_percent": {"O": 56, "Si": 44}}, {"branches": 1, "range_cm-1": [964, 986], "kinetic_energy_percent": {"O": 57, "Si": 43}}], "zero_point_energy_meV_per_atom": 67.6, "vibrational_free_energy_meV_per_atom": {"50 K": 67, "100 K": 65, "200 K": 54, "298 K": 36, "600 K": -58, "1000 K": -236}, "vibrational_entropy_J_per_K_mol_atoms": {"50 K": 1.5, "100 K": 6.0, "200 K": 14.9, "298 K": 21.9, "600 K": 36.6, "1000 K": 48.6}, "isochoric_heat_capacity_J_per_K_mol_atoms": {"50 K": 3.7, "100 K": 9.7, "200 K": 15.8, "298 K": 18.9, "600 K": 22.8, "1000 K": 24.1}, "isochoric_specific_heat_at_298_K_J_per_g_K": 0.499, "mean_on_site_force_constant_N_per_m": {"K": 58, "La": 192, "Si": 733, "O": 250, "F": 52}, "rms_displacement_along_one_axis_at_298_K_Å": {"K": 0.103, "La": 0.075, "Si": 0.071, "O": 0.097, "F": 0.116}, "rms_displacement_along_one_axis_at_0_K_Å": {"K": 0.055, "La": 0.033, "Si": 0.042, "O": 0.06, "F": 0.069}, "rms_displacement_by_axis_at_298_K_Å": {"K": {"c": 0.106, "perpendicular to c": 0.102}, "La": {"c": 0.082, "perpendicular to c": 0.072}, "Si": {"c": 0.067, "perpendicular to c": 0.073}, "O": {"c": 0.098, "perpendicular to c": 0.096}, "F": {"c": 0.11, "perpendicular to c": 0.119}}}, "ground_state": {"method": "r²SCAN", "program": "dft", "energy_above_hull_meV_per_atom": 0, "magnetic_order": "none"}, "notes_on_the_results": {"notes": ["The zone's boundary is listed only where a wave doubles the cell. The softest mode there has 59% of its kinetic energy on La, 19% on O and 12% on K, and moves the atoms mostly along c."]}, "run_times": {"this_property": ["r²SCAN single point (30 atoms, 24 k-points): 11 s on 4 vCPUs (AMD EPYC).", "r²SCAN single point, 205 runs: from 7 s (30 atoms, 24 k-points) to 40 s (60 atoms, 12 k-points) on 16 vCPUs, summing to 59 min.", "r²SCAN DFPT permittivity and Born charges with their ground state (30 atoms, 24 k-points, further k-points of its own for the field's response): 20 s on 16 vCPUs (AMD EPYC).", "phonopy, phonon spectrum and thermal properties from given force constants (30 atoms): 35 s on 4 vCPUs (Intel Xeon).", "phonopy, phonon density of states from given force constants (30 atoms): 13 s on 4 vCPUs (Intel Xeon).", "phonopy, phonon dispersion from given force constants (30 atoms): 2 s on 4 vCPUs (Intel Xeon).", "Together these used 16 vCPU-hours."]}}